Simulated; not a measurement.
{"formula": "Y2AgAuS4", "space_group": "P-6m2", "property": "infrared spectrum", "method": {"name": "r²SCAN+rVV10, from the harmonic vibrations at Γ and the Born charges, with the response to a field in r²SCAN", "program": "dft", "known_error": "In our tests of r²SCAN on 200 measured infrared and Raman lines of 41 crystals, half of the frequencies were within 1.6% and nine in ten within 7%, soft ones worst, but no intensity was compared with a measurement."}, "notes": ["By symmetry, the optical modes are 3A1′ + 3E″, seen in Raman spectra alone; 4A2″, seen in infrared spectra alone; and 4E′, seen in both Raman and infrared spectra.", "Only a few kinds of bond are examined in naming a mode's motion, so it may also stretch others.", "The lines are at their harmonic, transverse frequencies, and a negative one is imaginary. Stability away from Γ wasn't calculated. Intensities are areas, averaged over directions and for a mole of the formula as it's written. A relative one has the largest as 100, and is null where symmetry forbids the line. Brackets give the direction of the field that is absorbed. Only the main shares of the kinetic energy are given.", "The values leave out spin–orbit coupling.", "The remaining notes are on the crystal's structure and ground state.", "r²SCAN+rVV10 puts Cu's and Ag's filled d levels too high, so such a compound's gap is typically 0.6 to 1.1 eV too narrow, and can close.", "With spin–orbit coupling a gap in r²SCAN+rVV10 is usually too narrow, so it needn't be nearer the real one than the gap without."], "caution": "Some of these results are doubtful; see the notes after them.", "values": {"infrared_active_lines": 8, "strongest_line_cm-1": 220, "its_intensity_km_per_mol": 1442, "total_intensity_km_per_mol": 2530, "highest_polar_longitudinal_frequency_cm-1": 403, "lines": [{"frequency_cm-1": -14, "symmetry": "E″", "relative_intensity": null, "raman_active": true, "kinetic_energy": "Y 58%, S 42%"}, {"frequency_cm-1": 44, "symmetry": "E′ (⊥ c)", "relative_intensity": 0, "raman_active": true, "kinetic_energy": "Ag 75%, Au 24%"}, {"frequency_cm-1": 59, "symmetry": "E′ (⊥ c)", "relative_intensity": 0, "raman_active": true, "kinetic_energy": "Au 44%, Y 33%, S 16%"}, {"frequency_cm-1": 115, "symmetry": "A2″ (∥ c)", "relative_intensity": 0, "raman_active": false, "kinetic_energy": "Au 46%, Ag 37%"}, {"frequency_cm-1": 148, "symmetry": "A1′", "relative_intensity": null, "raman_active": true, "kinetic_energy": "Y 88%"}, {"frequency_cm-1": 183, "symmetry": "A2″ (∥ c)", "relative_intensity": 6, "raman_active": false, "kinetic_energy": "Y 61%, Ag 27%"}, {"frequency_cm-1": 201, "symmetry": "E″", "relative_intensity": null, "raman_active": true, "kinetic_energy": "S 98%"}, {"frequency_cm-1": 208, "symmetry": "E′ (⊥ c)", "relative_intensity": 30, "raman_active": true, "kinetic_energy": "S 92%"}, {"frequency_cm-1": 210, "symmetry": "E″", "relative_intensity": null, "raman_active": true, "kinetic_energy": "S 60%, Y 40%"}, {"frequency_cm-1": 220, "symmetry": "E′ (⊥ c)", "relative_intensity": 100, "raman_active": true, "kinetic_energy": "S 71%, Y 29%"}, {"frequency_cm-1": 366, "symmetry": "A2″ (∥ c)", "relative_intensity": 37, "raman_active": false, "kinetic_energy": "S 77%", "motion": "stretches Ag–S"}, {"frequency_cm-1": 370, "symmetry": "A1′", "relative_intensity": null, "raman_active": true, "kinetic_energy": "S 93%", "motion": "stretches Ag–S"}, {"frequency_cm-1": 398, "symmetry": "A2″ (∥ c)", "relative_intensity": 2, "raman_active": false, "kinetic_energy": "S 87%", "motion": "stretches Au–S"}, {"frequency_cm-1": 409, "symmetry": "A1′", "relative_intensity": null, "raman_active": true, "kinetic_energy": "S 96%", "motion": "stretches Au–S"}]}, "structure": {"cell": {"a": 4.046, "c": 14.884}, "sites": [["Ag", "1a", 0, 0, 0], ["Y", "2h", "1/3", "2/3", 0.2523], ["Au", "1f", "2/3", "1/3", 0.5], ["S", "2g", 0, 0, 0.157], ["S", "2i", "2/3", "1/3", 0.3469]], "relaxed_in": "r²SCAN+rVV10", "starting_structure": "a calculated one from the Open Quantum Materials Database"}, "ground_state": {"method": "r²SCAN+rVV10", "program": "dft", "energy_above_hull_meV_per_atom": 85, "magnetic_order": "none"}, "notes_on_the_results": {"notes": ["The Born charges, as means over directions and each element's atoms, are 0.57 for Ag, 3.77 for Y, 0.15 for Au and −2.06 for S. A line's dipole needn't follow from the mean Born charges, since their principal values run from 0.29 to 1.13 for Ag and from −0.11 to 0.66 for Au.", "The lowest vibration at Γ, at 14i cm⁻¹, is too near zero to tell whether the crystal would distort."]}, "run_times": {"this_property": ["r²SCAN+rVV10 finite-difference Γ-point phonons with their ground state (8 atoms, 98 k-points): 25 s on 16 vCPUs (AMD EPYC).", "r²SCAN DFPT permittivity and Born charges with their ground state (8 atoms, 98 k-points, further k-points of its own for the field's response): 21 s on 16 vCPUs (AMD EPYC).", "Together these used 12 vCPU-minutes."]}}